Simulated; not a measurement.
{"step": "W(OH)* + H* → W* + H2O*", "face": "W(110)", "about": "Part of a network of reactions for the thermal atomic layer deposition of W on itself. The slab was cut from the crystal at rev-vdW-DF2's lattice (a = 3.172 Å), and is 6.7 Å thick, with its lowest 50% of atoms held. In rev-vdW-DF2's tests of this slab with Cl, CO and an adatom, a finer k-mesh than the energies' moved an energy of adsorption by up to 0.04 eV (2.1%), a wider cell (where the site was the same) by 0.010 eV (0.5%), and more held layers by 0.02 eV (0.8%), where the percentages are of those energies' mean size.", "method": "Plane-wave PAW DFT in our DFT code. rev-vdW-DF2 made the structures and vibrations, from starts that learned potentials proposed, and r²SCAN+rVV10, optB88-vdW and RPBE are single points on those structures. optB88-vdW is close kin to rev-vdW-DF2, so their agreement shows little, and RPBE has no dispersion, so it binds large fragments too weakly. A star marks what is adsorbed. Each fragment is alone in its cell on a clean face, where a film that grows is crowded and rough. Energies are electronic, with no zero-point energy unless they say so. The slab is W64, with its lowest 32 atoms held, in a cell of 1.14 nm² by 25 Å, with a dipole correction. Its k-mesh is 3×3 for structures and 3×3 for energies, which are extrapolated from a Gaussian smearing of 0.2 eV. Each energy had a search for lower electronic states. rev-vdW-DF2's also tested for a magnet, and the other methods have spin only where it found one. Wavenumbers are with the slab held still, so by the reduced mass the stretch of a bond to one of its atoms is too low, by up to about half where that atom is much the lighter. Reactants and products are each at their lowest found, and apart, from runs that aren't among those timed here. Atoms count as bonded within 1.22 times the sum of their covalent radii plus 0.1 Å, and hollows of different stacking aren't told apart.", "search": "The learned potential PET-MAD began 36 scans and 80 guesses with the bonds half made, and refined the lowest. Another learned potential climbed from 32 copies of the lowest tops. DFT tried 1 of the lowest paths, and a lower one may exist. Moves between sites and conformers are taken to be faster than the step. One calculator jumped between all these structures, which is the likely cause of any warning on its trajectory's energy.", "known_errors": ["Against 15 barriers of small molecules on Ru, Rh, Ir and NiAl, derived from measurements (three are those of functionals that match molecular beams, one of them RPBE), the mean absolute error was 0.41 eV (46% of the mean size) in rev-vdW-DF2, 0.50 (55%) in r²SCAN+rVV10, 0.35 (39%) in optB88-vdW and 0.16 (18%) in RPBE. On average rev-vdW-DF2 put the 7 from the gas 0.56 eV (77%) too low, the 5 splittings on the surface 0.29 eV (31%) too low and the 3 recombinations 0.28 eV (22%) too high. In rev-vdW-DF2, 29 differences between them of over 0.2 eV (0.87 on average) were 58% off, and 86% had the right sign. So rev-vdW-DF2 missed our pass mark (0.2 eV and 25%, with differences under 50% off and 85% right in sign). RPBE met it. Trends between faces are barely tested. No measured case had a halogen, a precursor or a large ligand, or was on Mo or a silicide.", "In all 26 whole reactions that were checked against tabulated enthalpies (of metal halides, carbonyls and RuO₄), all four methods put the way from the gaseous precursor to the film too far uphill, by a mean 1.6 to 1.9 eV a molecule (47% to 57% of the mean size). Their spread doesn't show this error, and how it's shared among the steps is unknown.", "A random 162 steps were searched again on PET-MAD alone, about three times as hard and from another seed. In rev-vdW-DF2 its top was over 0.1 eV lower (about 14% of a typical barrier) in 24, and that much higher in 11. Only 10 of the lower ones were converged saddles that lead to the products, and those were at most 0.5 eV lower.", "As a test of the program alone, VASP made r²SCAN+rVV10 single points on the same structures for 1099 steps of smaller fragments without spin. Its barriers differed from our DFT code's by a mean 0.004 eV (0.6% of their mean size), and by at most 0.03."], "outcome": "The top is a saddle that was converged on DFT's forces, with a negative curvature along its mode. DFT relaxations from its two sides gave the structures before and after it. Those could stop at 0.05 eV/Å, so either may be a shelf and no true minimum. It's the highest point of a path of several stages, not all of which DFT followed.", "top_above_the_reactants_eV": {"rev-vdW-DF2": 1.92, "r²SCAN+rVV10": 2.18, "optB88-vdW": 1.9, "RPBE": 1.84, "range": "0.34 eV, 17% of their mean size (0.28 eV without RPBE)"}, "reaction_energy_eV": {"rev-vdW-DF2": 1.44, "r²SCAN+rVV10": 1.62, "optB88-vdW": 1.45, "RPBE": 1.56, "range": "0.18 eV, 12% of their mean size (0.18 eV without RPBE)", "signs": "agree"}, "rates": {"about": "By transition-state theory, at kT/h over the highest in free energy of the top and the two sides, with no tunnelling, diffusion or count of equivalent paths. Where two fragments meet, a constant is per site, and is to be multiplied by both coverages. The adsorbate's atoms vibrate harmonically on a rigid slab, with imaginary modes and those under 50 cm⁻¹ raised to that, which understates the entropy of what is loosely bound.", "°C": [200, 300, 400], "forward": {"rev-vdW-DF2_zero_point_change_to_the_top_eV": 0.09, "rev-vdW-DF2_prefactor_over_the_top_at_300_°C_per_s": "6.3e+13", "log10_rate_constant_per_s": {"rev-vdW-DF2": [-7.7, -3.9, -1.2], "r²SCAN+rVV10": [-10.5, -6.2, -3.2], "optB88-vdW": [-7.5, -3.7, -1.1], "RPBE": [-6.9, -3.2, -0.6], "range": [3.6, 3.0, 2.6], "range_without_RPBE": [3.0, 2.5, 2.1]}}, "backward": {"rev-vdW-DF2_zero_point_change_to_the_top_eV": -0.05, "rev-vdW-DF2_prefactor_over_the_top_at_300_°C_per_s": "3.5e+13", "log10_rate_constant_per_s": {"rev-vdW-DF2": [8.9, 9.8, 10.4], "r²SCAN+rVV10": [8.0, 9.1, 9.8], "optB88-vdW": [9.1, 10.0, 10.6], "RPBE": [11.0, 11.5, 11.9], "range": [3.0, 2.4, 2.1], "range_without_RPBE": [1.1, 0.9, 0.8]}}}, "in_rev-vdW-DF2": {"apart": {"W(OH)*": "W to 4 W", "H*": "H to 3 W", "W*": "W to 4 W", "H2O*": "O to 1 W"}, "along_the_path": {"before": {"eV_against_the_top_on_the_structures_mesh": -0.65, "parting_W1–O2_Å": 2.3, "forming_O2–H4_Å": 0.98, "bonded": "W to 4 W"}, "top": {"eV_against_the_top_on_the_structures_mesh": 0.0, "parting_W1–O2_Å": 3.86, "forming_O2–H4_Å": 0.97, "bonded": "W to 4 W"}, "after": {"eV_against_the_top_on_the_structures_mesh": -0.43, "parting_W1–O2_Å": 4.79, "forming_O2–H4_Å": 0.98, "bonded": "W to 4 W; O to 1 W"}}, "at_the_top": {"bonds_to_the_slab_Å": {"W1–W(s)": [2.45, 2.46, 2.75, 2.84]}, "own_bonds_Å": {"O2–H3": 0.98, "O2–H4": 0.97}, "bader_charge_e": -0.21, "bader_charges_e": {"W1": -0.13, "O2": -1.13, "H3": 0.51, "H4": 0.54}, "work_function_eV": {"clean": 5.02, "with_it": 4.54}, "d_band_centre_of_the_bonded_atoms_when_clean_eV": 0.0, "largest_move_of_a_slab_atom_Å": 0.13, "wavenumbers_cm-1": "73i 36 46 67 119 146 186 214 298 1557 3463 3691", "structure_Å": "W1 0.00 0.00 1.83; O2 3.31 -1.32 3.32; H3 3.10 -1.93 2.57; H4 3.81 -1.88 3.94; W(s) -1.01 -1.30 0.00; W(s) -1.85 1.30 0.11; W(s) 1.73 -1.25 0.09; W(s) 0.88 1.36 -0.01"}}, "run_times": ["a search for a fragment's poses with the learned potential PET-MAD (67 atoms): 120 s on 16 vCPUs (AMD EPYC).", "a search for a step's saddles with the learned potential PET-MAD (68 atoms): 2,479 s on 16 vCPUs (AMD EPYC).", "rev-vdW-DF2 search for a saddle and its ends in our DFT code, with the learned potential PET-MAD choosing the steps (68 atoms): 1,265 s on 16 vCPUs (AMD EPYC).", "rev-vdW-DF2 relaxation of a slab in our DFT code (64 atoms): 78 s on 16 vCPUs (Intel Xeon).", "rev-vdW-DF2 single point on a slab in our DFT code, with a search for lower electronic states, 3 runs (64 to 68 atoms): 122 to 524 s each on 16 vCPUs (AMD EPYC, Intel Xeon).", "r²SCAN+rVV10 single point on a slab in our DFT code, with a search for lower electronic states, 2 runs (64 to 68 atoms): 151 to 190 s each on 16 vCPUs (AMD EPYC).", "optB88-vdW single point on a slab in our DFT code, with a search for lower electronic states, 2 runs (64 to 68 atoms): 45 to 113 s each on 16 vCPUs (AMD EPYC, Intel Xeon).", "RPBE single point on a slab in our DFT code, with a search for lower electronic states, 2 runs (64 to 68 atoms): 29 to 141 s each on 16 vCPUs (AMD EPYC, Intel Xeon).", "searches for saddles and their ends with a learned potential, and not DFT (68 atoms): 36 s on one shared H100.", "rev-vdW-DF2 force constants of an adsorbate by finite differences in our DFT code (68 atoms): 597 s on 16 vCPUs (AMD EPYC)."]}